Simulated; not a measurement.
{"formula": "CsYMnSe3", "space_group": "Cmcm", "property": "Bader charges", "method": {"name": "r²SCAN+rVV10, with Bader's analysis of the density", "program": "our DFT code", "known_error": "In our tests on over 100 crystals, our DFT code's and VASP's mean charges of an element differed by 0.01 e in the median, and by about 0.3 e at most, in perchlorates, where our DFT code's match a calculation with all the electrons."}, "notes": ["A Bader charge is not an oxidation state: in a salt it's usually smaller, and in an alloy it also counts how the atoms share the space.", "Our own script averages the atoms' charges, and gives any maximum of the density on a bond between two like atoms of a non-metal or metalloid to those atoms.", "The remaining notes are on the crystal's structure and ground state.", "Without a U, the gap in r²SCAN+rVV10 of a compound with moments on an open d shell can be several times too narrow.", "r²SCAN+rVV10 can choose the wrong magnetic order, or give one to a crystal that really has none."], "values": {"mean_charges_e": {"Cs": 0.81, "Y": 1.96, "Mn": 1.03, "Se": -1.26}, "mean_basin_volumes_Å3": {"Cs": 37.8, "Y": 15.1, "Mn": 14.3, "Se": 38.0}}, "structure": {"cell": {"a": 4.17, "b": 15.766, "c": 11.017}, "sites": [["Cs", "4c", 0, 0.2601, 0.25], ["Y", "4a", 0, 0, 0], ["Mn", "4c", 0, 0.5404, 0.25], ["Se", "4c", 0, 0.9468, 0.25], ["Se", "8f", 0, 0.3804, 0.5553]], "relaxed_in": "r²SCAN+rVV10", "starting_structure": "a calculated one from the Materials Project"}, "ground_state": {"method": "r²SCAN+rVV10", "program": "our DFT code", "energy_above_hull_meV_per_atom": 0, "magnetic_order": "antiferromagnetic"}, "run_times": {"this_property": ["Our DFT code, r²SCAN+rVV10 single point with Bader charges (24 atoms, 60 k-points, spin-polarised): 87 s on 16 vCPUs (Intel Xeon)."]}}